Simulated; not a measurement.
{"material": "amorphous Zr₀.₆Mg₀.₄O₁.₆ on GaN", "family": "amorphous insulators on GaN and silicon carbide", "design": {"channel": "GaN", "host": "Zr", "guest": "Mg", "share": 0.4, "nitrogen": 0}, "what": "one cell of amorphous Zr₀.₆Mg₀.₄O₁.₆", "formula": "Mg16Zr24O64", "method": "Quenched from the melt with the learned potential PET-MAD, which also gave the vibrations, and relaxed with its cell in r²SCAN (our DFT code). The gap with vibrations is from one snapshot, so its difference from the gap at rest is noisy. A gap is at Γ. It passes over one filled level for every 20 anions, and up to as many empty ones that are spread over fewer than ten atoms. The optical permittivity is from r²SCAN in VASP.", "check_against_measurements": {"summary": "Barriers for holes were compared with 18 photoemission values from three groups, mostly of simple oxides on GaN. A change of insulator within one group's values was 0.63 eV off, against 1.03 eV for predicting no change, but among the metal oxides alone it was hardly better than predicting no change. Barriers for electrons failed the same check (1.6 eV off, no better than no change), and oxynitrides, the interface's own dipole and the other properties are unchecked.", "properties": {"barrier for holes": {"bar": "missed, with an error in a change of 0.63 eV, where 0.5 was allowed and predicting no change gives 1.03", "least_change_taken_as_resolved": "0.65 eV"}}, "failed": {"barrier for electrons": "an error in a change of 1.63 eV, against a bar of 0.50 and 1.60 for predicting no change"}}, "known_limit": "Against 12 measured cases on GaN and SiC, ten of this method's conduction edges were within about 0.8 eV, as often high as low. MgO's was about 3 eV too low, and that of an oxide of Al and Ti 1.5 eV too high. So a change in the barrier for electrons between insulators was no better than predicting none.", "caveats": ["By our own rule, a cell is partly crystallised if its cations' strongest Bragg peak is over half a perfect crystal's. Glassy ones have 0.15 to 0.4 of it, and some lie between.", "The hybrid's gaps of these glasses can miss those of real films by about 2 eV either way. Silica's is 9.9 eV against a measured 8.9 (Afanas'ev and Stesmans, 2000), and MgO's barriers on GaN are 2.3 eV for holes and 0.1 for electrons, against a measured 1.2 and 2.8 (Supardan and colleagues, 2019)."], "quench_ps": 14.7, "partly_crystallised": false, "density_g_cm3": 4.584, "optical_permittivity_zz": 3.886, "gap_ev": {"r2scan": 4.495, "hse06": 5.571, "dielectric_dependent_pbe0": 6.398, "dielectric_dependent_pbe0_with_vibrations": 6.037}, "cations": {"Mg": {"anions_around": 5.0, "median_bond_angstrom": 2.032}, "Zr": {"anions_around": 6.375, "median_bond_angstrom": 2.136}}, "largest_force_left_ev_angstrom": 0.039, "structure_from_learned_potential": {"lattice_angstrom": [[10.943, 0.0, 0.0], [0.0, 10.943, 0.0], [0.0, 0.0, 10.943]], "sites_fractional": [["Mg", 0.6263, 0.4124, 0.2747], ["O", 0.7772, 0.9926, 0.972], ["O", 0.3235, 0.0808, 0.9421], ["Mg", 0.8895, 0.2744, 0.813], ["Zr", 0.2667, 0.8671, 0.2564], ["O", 0.8946, 0.8034, 0.1551], ["O", 0.8946, 0.4371, 0.9126], ["Zr", 0.0861, 0.2386, 0.5376], ["O", 0.9005, 0.1748, 0.4837], ["O", 0.6214, 0.5016, 0.8163], ["O", 0.2818, 0.9695, 0.7375], ["Zr", 0.3968, 0.1098, 0.1254], ["O", 0.7469, 0.919, 0.6867], ["O", 0.6097, 0.2332, 0.3755], ["Zr", 0.8879, 0.0081, 0.5885], ["Mg", 0.8936, 0.2136, 0.2993], ["Zr", 0.5403, 0.5081, 0.6306], ["O", 0.9122, 0.0968, 0.763], ["Mg", 0.7973, 0.7501, 0.6631], ["Zr", 0.3999, 0.1231, 0.7742], ["O", 0.6616, 0.3783, 0.0981], ["Mg", 0.8288, 0.4271, 0.0835], ["Zr", 0.8031, 0.5508, 0.4691], ["O", 0.3841, 0.5348, 0.7288], ["O", 0.1033, 0.7502, 0.2844], ["O", 0.2068, 0.7405, 0.8301], ["O", 0.0545, 0.2435, 0.9005], ["Zr", 0.0585, 0.4552, 0.2912], ["O", 0.4555, 0.4622, 0.2748], ["O", 0.053, 0.2814, 0.35], ["O", 0.3456, 0.2545, 0.2518], ["O", 0.4233, 0.7483, 0.9048], ["Zr", 0.0559, 0.7042, 0.1027], ["Mg", 0.5292, 0.812, 0.151], ["O", 0.7222, 0.9958, 0.4625], ["Zr", 0.2927, 0.888, 0.9281], ["O", 0.4896, 0.8395, 0.5437], ["O", 0.8873, 0.2646, 0.1272], ["Zr", 0.0745, 0.4075, 0.9758], ["Mg", 0.7995, 0.5435, 0.8047], ["O", 0.7175, 0.2325, 0.9007], ["Mg", 0.5782, 0.6577, 0.9128], ["Zr", 0.3056, 0.6004, 0.8822], ["Zr", 0.0673, 0.5113, 0.6434], ["Zr", 0.4182, 0.2013, 0.4199], ["O", 0.158, 0.6685, 0.589], ["Mg", 0.0495, 0.8063, 0.8003], ["O", 0.6656, 0.58, 0.3464], ["O", 0.7019, 0.1509, 0.6458], ["Zr", 0.8283, 0.885, 0.3119], ["Zr", 0.7992, 0.8104, 0.9855], ["Mg", 0.624, 0.0494, 0.3036], ["Zr", 0.1037, 0.0949, 0.8008], ["O", 0.2072, 0.8013, 0.0813], ["O", 0.969, 0.8363, 0.642], ["O", 0.4414, 0.3683, 0.5345], ["O", 0.967, 0.7266, 0.9417], ["O", 0.6593, 0.651, 0.5756], ["O", 0.0782, 0.0633, 0.6099], ["O", 0.9756, 0.5257, 0.1374], ["O", 0.5484, 0.0183, 0.7853], ["O", 0.893, 0.5873, 0.6562], ["O", 0.977, 0.3414, 0.6556], ["O", 0.2239, 0.0372, 0.2017], ["O", 0.2356, 0.1598, 0.4465], ["O", 0.189, 0.4064, 0.5438], ["O", 0.9984, 0.5532, 0.4403], ["Zr", 0.557, 0.3628, 0.9374], ["O", 0.1035, 0.947, 0.901], ["O", 0.8142, 0.3852, 0.3628], ["Zr", 0.554, 0.7191, 0.4072], ["Zr", 0.7347, 0.2584, 0.5092], ["O", 0.1988, 0.5499, 0.0337], ["O", 0.8035, 0.062, 0.2399], ["O", 0.2247, 0.5071, 0.2921], ["O", 0.4183, 0.2847, 0.0368], ["O", 0.403, 0.9209, 0.0964], ["O", 0.4447, 0.0461, 0.3219], ["O", 0.1555, 0.475, 0.8083], ["O", 0.5844, 0.1121, 0.1307], ["O", 0.6423, 0.8532, 0.2907], ["O", 0.97, 0.9379, 0.4204], ["Mg", 0.1781, 0.1943, 0.2617], ["Zr", 0.3399, 0.4259, 0.1448], ["O", 0.4285, 0.613, 0.5046], ["O", 0.707, 0.4212, 0.5852], ["O", 0.4167, 0.7542, 0.2836], ["O", 0.4614, 0.2985, 0.7857], ["Mg", 0.3134, 0.3696, 0.6844], ["O", 0.2278, 0.8644, 0.4554], ["Mg", 0.3424, 0.4823, 0.4225], ["Mg", 0.2518, 0.0141, 0.5588], ["Zr", 0.0495, 0.766, 0.4695], ["Mg", 0.7273, 0.0655, 0.8098], ["O", 0.2309, 0.2117, 0.707], ["O", 0.4365, 0.096, 0.5798], ["O", 0.8505, 0.7372, 0.4349], ["O", 0.6525, 0.7348, 0.0553], ["Mg", 0.3232, 0.7485, 0.5707], ["O", 0.7449, 0.7125, 0.8355], ["O", 0.446, 0.5142, 0.9956], ["Zr", 0.5893, 0.9795, 0.6019], ["Zr", 0.7511, 0.1524, 0.0699], ["O", 0.1529, 0.3376, 0.1317]]}, "structure_after_r2scan": {"lattice_angstrom": [[10.862, 0.026, -0.026], [0.026, 11.168, 0.073], [-0.026, 0.073, 10.758]], "sites_fractional": [["Mg", 0.6276, 0.4254, 0.2735], ["O", 0.7806, 0.9848, 0.9723], ["O", 0.3173, 0.0844, 0.9415], ["Mg", 0.8908, 0.271, 0.8127], ["Zr", 0.2645, 0.865, 0.254], ["O", 0.8975, 0.799, 0.1527], ["O", 0.8936, 0.4331, 0.9055], ["Zr", 0.0881, 0.2356, 0.5396], ["O", 0.8978, 0.1725, 0.4852], ["O", 0.6168, 0.5017, 0.8184], ["O", 0.2858, 0.9803, 0.7372], ["Zr", 0.398, 0.11, 0.1264], ["O", 0.7482, 0.9183, 0.6974], ["O", 0.6149, 0.2288, 0.3851], ["Zr", 0.8877, 0.0072, 0.59], ["Mg", 0.8875, 0.2125, 0.3018], ["Zr", 0.5365, 0.5099, 0.6308], ["O", 0.9146, 0.0966, 0.7671], ["Mg", 0.7977, 0.7512, 0.664], ["Zr", 0.4009, 0.1317, 0.7737], ["O", 0.6571, 0.407, 0.0944], ["Mg", 0.8283, 0.4232, 0.079], ["Zr", 0.8002, 0.5544, 0.4678], ["O", 0.3816, 0.5396, 0.7311], ["O", 0.1047, 0.755, 0.2836], ["O", 0.2307, 0.7518, 0.8001], ["O", 0.0571, 0.2437, 0.9009], ["Zr", 0.0561, 0.4479, 0.2891], ["O", 0.4509, 0.4474, 0.2814], ["O", 0.0498, 0.2768, 0.3483], ["O", 0.339, 0.2504, 0.2477], ["O", 0.4293, 0.7455, 0.92], ["Zr", 0.0607, 0.6975, 0.1041], ["Mg", 0.5293, 0.8102, 0.1447], ["O", 0.7212, 0.9823, 0.4677], ["Zr", 0.3001, 0.8922, 0.9245], ["O", 0.4864, 0.8417, 0.5541], ["O", 0.8793, 0.2621, 0.1276], ["Zr", 0.0737, 0.4082, 0.968], ["Mg", 0.7945, 0.536, 0.7939], ["O", 0.7176, 0.2311, 0.9049], ["Mg", 0.5841, 0.6526, 0.9183], ["Zr", 0.3064, 0.607, 0.8852], ["Zr", 0.0628, 0.5078, 0.6346], ["Zr", 0.4204, 0.2105, 0.4186], ["O", 0.1531, 0.6618, 0.5855], ["Mg", 0.0613, 0.8036, 0.7959], ["O", 0.6564, 0.5864, 0.3495], ["O", 0.7041, 0.1467, 0.6448], ["Zr", 0.8275, 0.8804, 0.309], ["Zr", 0.805, 0.805, 0.9803], ["Mg", 0.6258, 0.0498, 0.3088], ["Zr", 0.1085, 0.0938, 0.8053], ["O", 0.2121, 0.7952, 0.0745], ["O", 0.9694, 0.8363, 0.6421], ["O", 0.44, 0.374, 0.5354], ["O", 0.9781, 0.7253, 0.9382], ["O", 0.6576, 0.6529, 0.5791], ["O", 0.0802, 0.0627, 0.6117], ["O", 0.9726, 0.5216, 0.1347], ["O", 0.547, 0.0228, 0.7924], ["O", 0.893, 0.5889, 0.651], ["O", 0.97, 0.3409, 0.6499], ["O", 0.2227, 0.0335, 0.2016], ["O", 0.2368, 0.1607, 0.447], ["O", 0.1868, 0.4046, 0.5377], ["O", 0.9943, 0.547, 0.4351], ["Zr", 0.5587, 0.3625, 0.9392], ["O", 0.1092, 0.9418, 0.8993], ["O", 0.8075, 0.389, 0.3636], ["Zr", 0.5504, 0.7277, 0.4136], ["Zr", 0.7387, 0.2667, 0.5177], ["O", 0.1913, 0.5538, 0.0286], ["O", 0.8059, 0.0585, 0.2435], ["O", 0.2202, 0.5092, 0.2861], ["O", 0.4208, 0.282, 0.0359], ["O", 0.4056, 0.9253, 0.0947], ["O", 0.447, 0.0552, 0.3235], ["O", 0.1574, 0.4738, 0.8026], ["O", 0.5881, 0.1157, 0.13], ["O", 0.6398, 0.8554, 0.2892], ["O", 0.9676, 0.9373, 0.4199], ["Mg", 0.1735, 0.1876, 0.2603], ["Zr", 0.3368, 0.4202, 0.144], ["O", 0.4242, 0.6183, 0.5062], ["O", 0.7086, 0.4264, 0.594], ["O", 0.4157, 0.7564, 0.2822], ["O", 0.4604, 0.3032, 0.7827], ["Mg", 0.3077, 0.3755, 0.6899], ["O", 0.2272, 0.8622, 0.4602], ["Mg", 0.337, 0.4894, 0.4238], ["Mg", 0.2558, 0.0125, 0.554], ["Zr", 0.0504, 0.769, 0.4698], ["Mg", 0.7287, 0.065, 0.8119], ["O", 0.228, 0.2169, 0.7059], ["O", 0.4401, 0.1016, 0.5795], ["O", 0.8521, 0.7357, 0.4319], ["O", 0.6599, 0.7341, 0.0575], ["Mg", 0.3176, 0.7455, 0.5945], ["O", 0.7496, 0.7021, 0.8359], ["O", 0.4363, 0.5081, 0.9958], ["Zr", 0.5884, 0.9797, 0.6074], ["Zr", 0.7575, 0.1375, 0.07], ["O", 0.1512, 0.3397, 0.1285]]}, "run_times": ["r²SCAN and HSE06 on the channel's crystal in our DFT code (4 atoms): 11 s on 16 vCPUs (Intel Xeon).", "melt, quench and vibrations of the glass with PET-MAD, 6 runs (104 atoms): 2,075 to 2,590 s each on 4 vCPUs (AMD EPYC).", "r²SCAN relaxation of the glass in our DFT code, 6 runs (104 atoms): 105 to 315 s each on 16 vCPUs (AMD EPYC, Intel Xeon).", "levels of the glass in our DFT code, once with HSE06 and twice with dielectric-dependent PBE0, 6 runs (104 atoms): 206 to 474 s each on 16 vCPUs (AMD EPYC, Intel Xeon).", "melt and quench of the insulator on the channel with PET-MAD, 10 runs (294 atoms): 621 to 2,118 s each on 16 vCPUs (AMD EPYC, Intel Xeon).", "r²SCAN relaxation of the stack in our DFT code, 10 runs (384 atoms): 362 to 664 s each on 16 vCPUs (AMD EPYC, Intel Xeon)."]}